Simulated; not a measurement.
{"formula": "C7H6ClFN2S", "space_group": "P-1", "property": "effective masses", "method": {"name": "r²SCAN+rVV10 without spin–orbit coupling or phonons, as the bare bands' conductivity masses, averaged over each edge's carriers at 300 K", "program": "The DFT code and BoltzTraP2 26.3.1"}, "notes": ["A carrier's mass is the harmonic mean over directions.", "The distance to the next band is the least at one k-point, among the states within 0.1 eV of the edge.", "Coordinates of k are in the reciprocal axes of the conventional cell.", "The remaining notes are on the crystal's structure and ground state.", "In a crystal of molecules, the gap in r²SCAN+rVV10 was typically 35 to 45% narrower than by G₀W₀ in our tests."], "caution": "Some of these results are doubtful; see the notes after them.", "values": {"electron_mass_mₑ": 4.3, "electron_masses_by_direction_mₑ": {"at 10° from a": 2.2, "at 5° from b": 5.5, "at 6° from the normal to the ab plane": 17}, "electron_density_of_states_mass_mₑ": 5.8, "effective_density_of_conduction_states_at_300_K_per_cm3": 3.5e+20, "conduction_bottom_at": "near k = (0.45, −0.2, 0.28)", "distance_to_the_next_conduction_band_eV": 0.1, "hole_mass_mₑ": 7.4, "hole_masses_by_direction_mₑ": {"at 17° from b": 4.3, "at 20° from [111]": 8.0, "at 19° from a": 21}, "hole_density_of_states_mass_mₑ": 10, "effective_density_of_valence_states_at_300_K_per_cm3": 8.3e+20, "valence_top_at": "zone-boundary point k = (0.5, 0, −0.5)", "distance_to_the_next_valence_band_eV": 0.02}, "structure": {"cell": {"a": 5.339, "b": 8.38, "c": 9.471, "alpha": 104.18, "beta": 95.66, "gamma": 93.76}, "sites": [["C", "2i", 0.074, 0.446, 0.2493], ["C", "2i", 0.0883, 0.7877, 0.0131], ["C", "2i", 0.134, 0.3141, 0.0023], ["C", "2i", 0.1454, 0.6587, 0.7636], ["C", "2i", 0.2142, 0.4323, 0.1317], ["C", "2i", 0.229, 0.7741, 0.8959], ["C", "2i", 0.3731, 0.7691, 0.5905], ["H", "2i", 0.1367, 0.5373, 0.3513], ["H", "2i", 0.1212, 0.9217, 0.6865], ["H", "2i", 0.3285, 1.0094, 0.5896], ["H", "2i", 0.348, 0.5287, 0.6005], ["H", "2i", 0.3855, 0.5127, 0.1401], ["H", "2i", 0.4039, 0.8519, 0.9078], ["N", "2i", 0.2694, 0.9109, 0.6273], ["N", "2i", 0.2913, 0.6433, 0.6451], ["S", "2i", 0.3967, 0.2553, 0.5232], ["Cl", "2i", 0.1965, 0.9245, 0.1794], ["F", "2i", 0.2703, 0.2985, 0.8887]], "relaxed_in": "r²SCAN+rVV10", "starting_structure": "a measured one from the Crystallography Open Database"}, "ground_state": {"method": "r²SCAN+rVV10", "program": "dft", "energy_above_hull_meV_per_atom": 280, "magnetic_order": "none"}, "notes_on_the_results": {"notes": ["HSE06 puts the valence top at zone-boundary point k = (0, 0.5, 0), so the holes' masses may differ from these."], "on_the_method": {"known_error": "We have no test on crystals of molecules or on bands as narrow as its electrons' and holes', whose masses depend strongly on the functional, and whose real carriers often hop as small polarons."}}, "run_times": {"this_property": ["r²SCAN+rVV10 single point with band energies, 6 runs (36 atoms, 24 k-points): from 7 s (bands at 1 k-point) to 28 s (bands at 320 k-points) on 16 vCPUs, summing to 1.8 min.", "BoltzTraP2, band interpolation and Boltzmann transport (36 atoms, 8 bands, 497 irreducible k-points): 7 s on 4 vCPUs (AMD EPYC).", "Together these used 28 vCPU-minutes."]}}